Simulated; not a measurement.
{"formula": "ScTa5C4", "space_group": "C2/m", "property": "orbital make-up of the electronic states", "method": {"name": "r²SCAN, with Löwdin's projections of the states", "program": "our DFT code", "known_error": "In our tests on 61 crystals, our DFT code and VASP agreed within 0.05 eV on a centre and 1 point on a share nine times in ten, but another choice of orbitals often changes a share by 10 to 60% of itself, and typically moves a centre by 0.1 eV, or by 0.3 for an early metal's d and 0.7 for a metal's p."}, "notes": ["Our DFT code projects the states on free atoms' orbitals, made orthogonal by Löwdin's method, and our own script averages over energy, so counts and shares are approximate.", "A shell's centre is the mean energy of the middle 80% of its filled states, over all its element's atoms, and its marks are the means around their 10% and 90% points. Its count includes its share of the bonds, so a formally empty shell has one too.", "Energies are from the Fermi level, and states are counted down to −17 eV. A shell may have gaps between its marks, so its centre is a mean and needn't be a level. Weight in a distant band can pull a mark far out, and the centre too.", "Densities of states are of both spins, and are converged to about 5%, except beside narrow peaks and in dips. Those at the Fermi level are averaged over about 0.1 eV, so beside a steep edge they take in its tail.", "The rest of the states lies in shells that aren't named, such as most elements' outer s, or in no orbital, as between the atoms. Most metals' empty p shells aren't projected on, so their neighbours' counts and shares take in part of that weight.", "The d shell of Sc is wide enough to take in part of the neighbours' states, so its weight in the filled states and at the Fermi level can be too high.", "These states are calculated without spin–orbit coupling, which would split Ta 5d."], "structure": {"cell": {"a": 13.601, "b": 3.136, "c": 6.344, "beta": 104.69}, "sites": [["Sc", "2a", 0, 0, 0], ["Ta", "2c", 0, 0, 0.5], ["Ta", "4i", 0.3316, 0, 0.675], ["Ta", "4i", 0.338, 0, 0.1552], ["C", "4i", 0.17, 0, 0.0886], ["C", "4i", 0.4949, 0, 0.7381]], "relaxed_in": "r²SCAN", "starting_structure": "a calculated one from the Alexandria database"}, "values": {"filled_shells": {"Sc 3d": {"electrons_per_atom": 1.9, "centre_eV": null, "lower_mark_eV": null, "upper_mark_eV": -1.1}, "Ta 5d": {"electrons_per_atom": 3.8, "centre_eV": -3.12, "lower_mark_eV": null, "upper_mark_eV": -0.6}, "C 2p": {"electrons_per_atom": 3.3, "centre_eV": -4.16, "lower_mark_eV": -6.1, "upper_mark_eV": -2.0}}, "states_at_the_fermi_level_per_eV_per_atom": 0.32, "mean_states_per_eV_per_atom_in_ranges_from_the_fermi_level": {"−1.5 to 0 eV": 0.44, "−0.3 to 0 eV": 0.38, "0 to 0.3 eV": 0.33, "0 to 1.5 eV": 0.35}, "shares_at_the_fermi_level_percent": {"Ta 5d": 79, "C 2p": 11, "Sc 3d": 4, "the rest": 5}, "states_at_the_fermi_level_per_eV_per_atom_of_its_element": {"Sc 3d": 0.14, "Ta 5d": 0.51, "C 2p": 0.091}}, "ground_state": {"method": "r²SCAN", "program": "our DFT code", "energy_above_hull_meV_per_atom": 103, "magnetic_order": "none"}, "notes_on_the_results": {"notes": ["Part of Sc 3d lies far down, among the s bands, which pull its lower mark down to −9.9 eV, and can pull its centre too, which comes out at −3.63 eV, so neither is given as a value.", "Part of Ta 5d lies far down, among the s bands, which pull its lower mark down to −8.2 eV, so that isn't given as a value.", "Within 1.5 eV of the Fermi level the density of states, per eV and atom and averaged over about 0.1 eV, is highest (0.60) at −0.80 eV. Within 1.5 eV of the Fermi level it is lowest (0.25) at +0.40 eV."]}, "run_times": {"this_property": ["Our DFT code, r²SCAN single point with density of states (10 atoms, 864 k-points, 4,851-point k-mesh for the density of states): 54 s on 16 vCPUs (AMD EPYC)."]}}